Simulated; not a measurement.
{"formula": "BaAu2O4", "space_group": "I4_1/a", "property": "Bader charges", "method": {"name": "r²SCAN, with Bader's analysis of the density", "program": "our DFT code", "known_error": "In our tests on over 100 crystals, our DFT code's and VASP's mean charges of an element differed by 0.01 e in the median, and by about 0.3 e at most, in perchlorates, where our DFT code's match a calculation with all the electrons."}, "notes": ["A Bader charge is not an oxidation state: in a salt it's usually smaller, and in an alloy it also counts how the atoms share the space.", "Our own script averages the atoms' charges, and gives any maximum of the density on a bond between two like atoms of a non-metal or metalloid to those atoms.", "The values leave out spin–orbit coupling.", "The remaining notes are on the crystal's structure and ground state.", "In our tests on compounds of Rh, Ir, Pd, Pt or Au with oxygen or a halogen, the gap in r²SCAN was typically 30 to 50% narrower than HSE06's, which may itself be too wide."], "structure": {"origin_choice": 2, "cell": {"a": 6.473, "c": 10.268}, "sites": [["Ba", "4a", 0, 0.25, 0.125], ["Au", "8d", 0, 0, 0.5], ["O", "16f", 0.1488, 0.0153, 0.329]], "relaxed_in": "r²SCAN", "starting_structure": "a measured one from the Crystallography Open Database"}, "values": {"mean_charges_e": {"Ba": 1.64, "Au": 1.14, "O": -0.98}, "mean_basin_volumes_Å3": {"Ba": 23.4, "Au": 17.0, "O": 12.5}}, "ground_state": {"method": "r²SCAN", "program": "our DFT code", "energy_above_hull_meV_per_atom": 0, "magnetic_order": "none"}, "run_times": {"this_property": ["Our DFT code, r²SCAN single point with Bader charges (14 atoms, 200 k-points): 9 s on 4 vCPUs (AMD EPYC)."]}}